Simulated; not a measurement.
{"formula": "Ca3MgAu3", "space_group": "Cmcm", "property": "optical response and colour of a metal", "method": {"name": "r²SCAN", "program": "dft", "known_error": "In our tests on 21 metals, its reflectance near 633 nm missed the measured one by 4 percentage points in the median, but by 19 to 28 in copper, TiN and AuAl₂, and in an earlier test by 38 in VN."}, "notes": ["The spectrum is that of independent particles, without local fields or spin–orbit coupling. The free electrons' damping isn't calculated, but taken as 0.1 eV. The transitions between bands are smeared by 0.1 eV, and their lifetimes, which would smooth peaks and dips, are left out.", "A reflectance is a flat surface's at normal incidence, and the colour is that of its mirror reflection in daylight. They and ε are means over polarisations. The film is free-standing and has that mean ε, and the sunlight is AM1.5G. The sphere is far smaller than the wavelength, and a value for a range is a mean over photon energy.", "r²SCAN puts the filled d bands of Au too high, so any transitions from them begin too low, in a true metal by some tenths of an eV.", "The lowest plasmon is taken as the first energy at which ε₁ rises through zero with an ε₂ under 2, or under 5 if that zero is sharp. The strongest peak of energy loss can lie far higher."], "values": {"unscreened_plasma_energy_of_free_electrons_eV": 3.99, "least_unscreened_plasma_energy_over_polarisations_eV": 2.99, "polarisation_of_plasmon_and_onset": "along c", "lowest_plasmon_eV": 4.15, "interband_onset_eV": null, "width_of_clear_window_above_plasmon_eV": 0.0, "reflectance_percent": {"450 nm": 66, "550 nm": 65, "633 nm": 69, "650 nm": 70}, "permittivity_at_633_nm": {"ε1": -10, "ε2": 9.5}, "interband_ε2": {"0.5 eV": 112, "0.75 eV": 53, "1 eV": 31, "1.25 eV": 18, "1.5 eV": 13, "2 eV": 9.0, "3 eV": 4.0, "5 eV": 4.3}, "plasmonic_quality_−ε1/ε2_at_633_nm": 1.1, "colour_CIELAB": {"L*": 85, "a*": 2, "b*": 1, "C*": 2}, "sunlight_absorbed_by_an_opaque_piece_percent": 27, "daylight_through_a_10_nm_film_percent": 41, "width_of_hyperbolic_range_eV": 0.0, "absorption_of_a_small_sphere_in_water_um2_per_um3": {"400 to 700 nm": 35, "700 to 1350 nm": 4.7}, "mean_interband_ε2_from_800_to_2500_nm": 39}, "structure": {"cell": {"a": 4.215, "b": 10.997, "c": 14.941}, "sites": [["Ca", "4c", 0, 0.0303, 0.25], ["Ca", "8f", 0, 0.3028, 0.1056], ["Mg", "4a", 0, 0, 0], ["Au", "4c", 0, 0.7498, 0.25], ["Au", "8f", 0, 0.4077, 0.5955]], "relaxed_in": "r²SCAN", "starting_structure": "a calculated one from the Alexandria database"}, "ground_state": {"method": "r²SCAN", "program": "dft", "energy_above_hull_meV_per_atom": 40, "magnetic_order": "none"}, "notes_on_the_results": {"notes": ["The free electrons' plasma energy is 3.99 eV (4.0 along a, 3.0 along b and 4.8 along c). The plasmon is given for light polarised along c, where the crystal conducts best. With the transitions between bands, the lowest plasmon lies at 4.15 eV, where that polarisation's ε₁ rises through zero and ε₂, with the free electrons' part, is 1.4. By axis, the lowest plasmons are: 3.86 eV along a, 4.04 eV along b and 4.15 eV along c.", "Up to 8 eV, the mean ε₂ of the transitions between bands has a local peak of 5.0 at 5.6 eV. For light polarised along c, the ε₂ of the transitions between bands is already over 1 at 0.3 eV, the lowest energy that is looked at, so no onset is given. It is over 1 at the plasmon, so no clear window, in which it would stay under 1, opens there.", "At 633 nm, by axis, ε is −14 + 8.0i along a, −7.8 + 10i along b and −9.8 + 10i along c. Depending on the polarisation, it reflects 78% along a, 62% along b and 68% along c, a contrast of 16 points.", "Between 0.5 and 5 eV, a small sphere of it in water absorbs with its most prominent peak at 3.32 eV, where its cross-section for each volume is 143 μm² per μm³ and ε is −2.8 + 1.5i for the polarisation that absorbs most. The sphere's plasmon needs ε₁ near −3.5 and a small ε₂.", "From 5.69 eV to 6.00 eV, ε₁ is negative for one polarisation and positive for another, and that is the widest of several such stretches. But to count as hyperbolic it has to be larger in size than ε₂ in both, and no such range is 0.05 eV wide. Within that stretch it comes nearest at 5.75 eV, where ε is 0.22 + 4.2i along a, −0.10 + 5.5i along b and −0.26 + 4.8i along c."]}, "run_times": {"this_property": ["r²SCAN single point with independent-particle optics (14 atoms, 160 k-points, 40-point k-mesh for the optics, 226 bands, k·p interpolation between the k-points): 3.7 min on 4 vCPUs (AMD EPYC)."]}}